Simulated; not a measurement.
{"formula": "SrCoF6", "space_group": "R-3", "property": "refractive index and optical absorption", "method": {"name": "r²SCAN+U by independent particles, moved to HSE06's gap, without excitons, local fields, phonons or spin–orbit coupling", "program": "dft", "known_error": "We have no test on magnets, and in our tests on 54 other crystals with direct gaps over 1.2 eV, it missed the refractive index measured below the gap by 3% on average."}, "notes": ["In a magnet one shift for all transitions is crude, and those within an ion's own shell, which colour many such crystals, are missing.", "The onsets share the error of HSE06's gap. In our tests on 44 magnetic insulators of 3d metals, HSE06 missed the measured gap, mostly an edge of absorption, by 0.7 eV on average, and was usually too wide.", "Coordinates of k are in the reciprocal axes of the conventional cell.", "The remaining notes are on the crystal's structure and ground state.", "In our tests on five chlorides and bromides, the gap in r²SCAN with a U was up to 1.5 eV too narrow. We have tested no fluoride, whose gap may be several eV too narrow.", "r²SCAN+U can choose the wrong magnetic order, or give one to a crystal that really has none."], "caution": "The crystal's structure or ground state is in some doubt; see the notes after the results.", "values": {"refractive_index_at_long_wavelengths": 1.64, "electronic_permittivity": 2.7, "refractive_index_at_589_nm": 1.68, "birefringence_at_long_wavelengths": 0.001, "birefringence_at_589_nm": 0.001, "abbe_number": 24, "onset_of_direct_absorption_at_1_per_μm_eV": 3.9, "onset_above_band_gap_eV": 0.19, "onset_of_direct_absorption_at_10_per_μm_eV": 4.82, "direct_absorption_at_589_nm_per_μm": 0, "efficiency_of_an_ideal_solar_cell_0.5_μm_thick_by_direct_absorption_percent": 0.1}, "structure": {"cell": {"a": 5.166, "c": 14.229}, "sites": [["Sr", "3a", 0, 0, 0], ["Co", "3b", 0, 0, 0.5], ["F", "18f", 0.0287, 0.4145, 0.0944]], "relaxed_in": "r²SCAN+U (U = 2.3 eV on Co)", "starting_structure": "a calculated one from the Open Quantum Materials Database"}, "ground_state": {"method": "r²SCAN+U", "program": "dft", "energy_above_hull_meV_per_atom": 38, "magnetic_order": "ferromagnetic", "kind_of_order_is_decided_in_this_method": false}, "notes_on_the_results": {"notes": ["Every transition is moved up by 1.61 eV, which makes the least direct gap 3.86 eV, as in HSE06. The band gap in HSE06 is 3.72 eV, and without phonons nothing is absorbed between the two.", "The transition across r²SCAN+U's least direct gap, at the zone-boundary point k = (0.5, 0, 0.5), is forbidden or nearly so: its Kane energy 2|p|²/m is under 0.01 eV. No transition at that point up to 3.0 eV higher has a mean Kane energy of 1 eV.", "The polarisations' onsets lie close together: their spread, from where one reaches 1 per μm to where all do, is 0.02 eV.", "Up to 11 eV, the mean ε₂, smoothed by 0.1 eV, has peaks of 0.20 at 4.0 eV, 2.6 at 6.1 eV, 5.9 at 7.4 eV and 4.6 at 8.1 eV.", "The remaining notes are on the crystal's structure and ground state.", "The crystal lies 38 meV per atom above another structure of this formula, one built by analogy with a form of SrNiF₆, in space group R-3m.", "The magnetic order is undecided, since the lowest states are too close to rank with confidence.", "The gap depends on the order: in r²SCAN+U and on the same k-points, another state, with opposed spins and no net moment, has a gap that is 0.15 eV wider."]}, "run_times": {"this_property": ["HSE06 single point (8 atoms, 4×4×4 k-mesh, spin-polarised): 14 s on 16 vCPUs (AMD EPYC).", "r²SCAN+U single point with independent-particle optics (8 atoms, 8×8×8 k-mesh, 70 bands, k·p interpolation between the k-points, spin-polarised): 23 s on 16 vCPUs (AMD EPYC).", "r²SCAN+U single point with independent-particle optics (8 atoms, 8×8×8 k-mesh, 1 k-point for the optics, 23 empty bands, spin-polarised): 23 s on 16 vCPUs (Intel Xeon).", "Together these used 16 vCPU-minutes."]}}